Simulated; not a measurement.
{"formula": "Sr3H5Cl", "space_group": "Cmcm", "property": "spin–orbit splittings at the band edges", "method": {"name": "r²SCAN with spin–orbit coupling", "program": "dft", "known_error": "In our tests on 11 semiconductors with no atom heavier than tellurium, r²SCAN's split-off energies were typically 5% under the measured ones (in Carrier and Wei, arXiv:cond-mat/0403409), while its gaps are usually too narrow, and its spin splittings have had only one test against measurement (Sakano et al., arXiv:1205.3005)."}, "notes": ["The bands, and so the gap, were made self-consistent with spin–orbit coupling, with no atom moved.", "The crystal has an inversion, which with time reversal keeps every level twofold, so no band's spins are split.", "Coordinates of k are in the reciprocal axes of the conventional cell.", "The remaining notes are on the crystal's structure and ground state.", "The gap in r²SCAN is typically 20 to 30% too narrow, by our tests."], "structure": {"cell": {"a": 4.016, "b": 13.416, "c": 11.361}, "sites": [["Sr", "4c", 0, 0.081, 0.25], ["Sr", "8f", 0, 0.3759, 0.0454], ["H", "4a", 0, 0, 0], ["H", "8f", 0, 0.1932, 0.0695], ["H", "8f", 0, 0.4582, 0.6399], ["Cl", "4c", 0, 0.8501, 0.25]], "relaxed_in": "r²SCAN", "starting_structure": "a calculated one from the Alexandria database"}, "values": {"r²SCAN_gap_without_the_coupling_eV": 2.71, "r²SCAN_gap_with_the_coupling_eV": 2.71, "valence_top_at": "zone-boundary point k = (0, 1, 0)", "conduction_bottom_at": "near k = (0.5, 0, 0)", "valence_spin_splitting_meV": 0, "valence_spin_splitting_coefficient_α_eV_Å": 0, "conduction_spin_splitting_meV": 0, "conduction_spin_splitting_coefficient_α_eV_Å": 0}, "ground_state": {"method": "r²SCAN", "program": "dft", "energy_above_hull_meV_per_atom": 32, "magnetic_order": "none"}, "notes_on_the_results": {"notes": ["Without the coupling, neither edge is a threefold level that lies clear of the other bands, so no split-off energy is given."]}, "run_times": {"this_property": ["r²SCAN+SOC single point with band energies (18 atoms, 40 k-points, with a search for the band edges over many further k-points): 10 s on 16 vCPUs (Intel Xeon)."]}}